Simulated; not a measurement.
{"formula": "NbVO4", "space_group": "C2/m", "property": "surface energy and band edges", "of": {"face": "(0 0 1)", "termination": "2 O, with V at 0.31 Å beneath it as cut"}, "method": {"name": "r²SCAN+U (U = 1 eV on V) on a slab, with HSE06 for the band edges that are marked so", "program": "dft", "known_error": "Magnets with a gap are untested, and on ten faces of other crystals ionisation energies were on average 0.8 eV too low in r²SCAN and 0.4 eV off in HSE06, and up to 1.7 and 1.1 too low. No slab in those tests had a U."}, "notes": ["The slab was started in the crystal's magnetic order, and no other was tried at the face.", "The moments are sizes, for each element's outermost atoms, however deep those lie. Each is within a sphere whose radius is about 0.4 of its atom's shortest bond, so a change in that bond at the face changes the value by that alone.", "The cut breaks 8.3 Nb–O (2.34 Å) and 8.3 V–O (2.11 Å) bonds per nm², for the two new faces together.", "In the slab's middle, the orbitals that have a U started from the crystal's own filling. Near its faces they went on from a thinner slab's, which had started from that too. The free atoms were slightly shaken. The outer ions' other fillings weren't searched, and one may lie lower.", "The slab is bare and stoichiometric. A learned potential (PET-OMat) chose its cut and starting positions, from which r²SCAN+U relaxed it, with its middle held. A reconstruction may have been missed.", "The remaining notes are on the crystal's structure and ground state.", "In our tests on oxides, the gap in r²SCAN with a U missed measured ones by 0.5 eV on average, and was about as often too wide as too narrow.", "r²SCAN+U can choose the wrong magnetic order, or give one to a crystal that really has none."], "caution": "Some of these results are doubtful; see the notes after them.", "values": {"surface_energy_J_per_m2": 0.82, "ionisation_energy_eV": 5.23, "electron_affinity_eV": 3.75, "ionisation_energy_hse06_eV": 6.09, "electron_affinity_hse06_eV": 3.2, "gap_at_face_eV": 1.48, "tensile_surface_stress_averaged_over_directions_N_per_m": 3.6, "outer_atoms_move_out_from_slab_middle_A": {"O": 0.0}, "moment_within_spheres_of_topmost_atoms_μB": {"V": 1.47}, "their_moment_within_spheres_in_the_crystal_μB": {"V": 1.47}}, "structure": {"cell": {"a": 12.576, "b": 3.825, "c": 6.707, "beta": 107.75}, "sites": [["Nb", "4i", 0.1028, 0, 0.229], ["V", "4i", 0.1998, 0, 0.812], ["O", "4i", 0.0537, 0, 0.8631], ["O", "4i", 0.1398, 0, 0.5104], ["O", "4i", 0.2559, 0, 0.1423], ["O", "4i", 0.3646, 0, 0.7974]], "relaxed_in": "r²SCAN+U (U = 1 eV on V)", "starting_structure": "a calculated one from the Alexandria database", "slab": {"atoms": 72, "thickness_A": 19.2, "surface_cell": {"a": 6.57, "b": 7.65, "gamma": 73.1}}}, "ground_state": {"method": "r²SCAN+U", "program": "dft", "energy_above_hull_meV_per_atom": 0, "magnetic_order": "antiferromagnetic"}, "notes_on_the_results": {"notes": ["In HSE06 the crystal and the slab may have their open shells in different states, so its band edges are less sure."]}, "run_times": {"this_property": ["The learned potential PET-OMat, first guess at the structure, which DFT may not use (24 atoms): 8 s on 4 vCPUs (Intel Xeon).", "The learned potential PET-OMat, screening and relaxations of candidate slabs, 5 runs: from 10 s (at most 96 atoms) to 9.4 min (at most 96 atoms, 12 faces) on 16 vCPUs, summing to 20 min.", "r²SCAN+U relaxation in a fixed cell, 10 runs (spin-polarised): from 37 s (24 atoms, 39 k-points, 5 steps) to 15 min (144 atoms, 3 k-points, cell with vacuum, 7 steps) on 16 vCPUs, summing to 42 min.", "r²SCAN+U relaxation in a fixed cell, 2 runs (216 atoms, spin-polarised, cell with vacuum): 7.3 min (3 k-points, 7 steps) and 8.0 min (4 k-points, 6 steps) on 32 vCPUs (AMD EPYC).", "r²SCAN+U single point, 15 runs (spin-polarised): from 10 s (24 atoms, 48 k-points) to 4.3 min (144 atoms, 10 k-points, cell with vacuum) on 16 vCPUs, summing to 20 min.", "r²SCAN+U single point (216 atoms, 10 k-points, spin-polarised, cell with vacuum): 7.8 min on 32 vCPUs (AMD EPYC).", "r²SCAN+U single point with band energies, 4 runs (spin-polarised): from 13 s (24 atoms, 24 k-points, bands at 1 k-point) to 14 min (216 atoms, 3 k-points, bands at 11 k-points, cell with vacuum) on 16 vCPUs (AMD EPYC), summing to 19 min.", "r²SCAN+U single point with band energies (216 atoms, 10 k-points, bands at 11 k-points, spin-polarised, cell with vacuum): 12 min on 32 vCPUs (AMD EPYC).", "HSE06 single point with band energies (24 atoms, 24 k-points, bands at 5 k-points, spin-polarised): 72 s on 16 vCPUs (AMD EPYC).", "HSE06 single point, 2 runs (48 atoms, 4 k-points, spin-polarised, cell with vacuum): 37 to 40 min each on 16 vCPUs (AMD EPYC).", "HSE06 single point (144 atoms, 2 k-points, spin-polarised, cell with vacuum): 6.2 h on 32 vCPUs (Intel Xeon).", "HSE06 single point, with its SCF unconverged, 2 runs (144 atoms, spin-polarised, cell with vacuum): 36 min (2 k-points) and 40 min (3 k-points) on 32 vCPUs.", "HSE06 single point, out of memory (144 atoms, 3 k-points, spin-polarised, cell with vacuum): 26 s on 16 vCPUs (AMD EPYC).", "Together these used 304 vCPU-hours.", "These runs were for 4 cuts of its faces together."]}}